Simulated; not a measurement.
{"formula": "InP", "crystal": "InP", "space_group": "F-43m", "property": "how much a point defect lowers the lattice thermal conductivity", "of": {"defect": "W on In's site", "site": "4a (0, 0, 0)", "charge": 0, "unpaired_electrons": 1, "guest's_distance_from_that_site_in_r²SCAN_Å": 0.0, "masses_amu": {"W": 183.8, "In": 114.8}, "1e20_per_cm3_as_percent_of_the_atoms": 0.26}, "series": ["Defects on In's site in InP, at a charge of 0, as scatterers of heat", "W on In's site in InP, at each charge, as a scatterer of heat", "W on In's site in different crystals, at a charge of 0, as a scatterer of heat"], "method": {"programs": "VASP 6.6.1 for the forces, phono3py 4.13 for three-phonon scattering and the Boltzmann equation, FourPhonon 1.3 for four-phonon scattering, and our own scripts for the sum over the three lowest branches, isotope scattering (by Tamura's formula), relaxations, force constants and T-matrix", "steps": ["The defect's spin and starting structure were taken from a separate search of ours in VASP, among several structures. By that search's energies in r²SCAN+rVV10, set against HSE06's band edges, this is its stable charge for Fermi levels from 1.15 to 1.42 eV above the valence-band top, in a gap of 1.42 eV.", "It was relaxed in r²SCAN in supercells of 64 and 216 sites, and from r²SCAN's structure in HSE06 and in PBEsol in 64, each at that method's own lattice constants, with its spin held. Since one k-point can distort a defect in the small supercell, r²SCAN relaxed it there with 4 symmetric ones, and the force that one alone then leaves was taken out of the other two methods' relaxations. Its distances and stretching constants are given for the large supercell in r²SCAN, and for the small one in the other two. ", "In each of those, force constants were calculated for the guest and its first neighbours, and for any far-moved or spin-bearing atoms and their neighbours, by moves of ±0.02 Å, with symmetry used for equivalent atoms. In r²SCAN's small supercell that was done for the nearest 17 atoms, out to about the second neighbours, and every method takes the outer ones' part from there. HSE06 and PBEsol take the change from the small supercell to the large one from r²SCAN. Further out, to about 12 Å, the change in the force constants comes from the defect's strain and the pure crystal's third-order constants.", "Each phonon's rate of scattering is the T-matrix's, which holds to all orders for one defect in an endless crystal (after Mingo and others, 2010). It's averaged over the defect's orientations, multiplied by the concentration, and added to the phonon's other rates. A rate that is given for a frequency is a weighted mean over the phonons within about 12% of it, each scaled to it as the fourth power (or within about 20% and as the square, for the pure crystal's). So near a sharp resonance it can be far from the rate at that very frequency. Mass and bonds interfere, so their separate parts don't add up to the whole. A resonance here is a frequency at which one scattering channel's phase shift rises through an odd multiple of π/2, where that channel scatters as strongly as it can. It may be sharp or very broad, and is counted only if the shift goes on by at least 0.1π before it falls back. The shifts are found with the crystal's spectrum smoothed over about 0.2% of its highest frequency, so a resonance that needs a sharper feature of that spectrum, such as a flat band's edge, isn't counted. In 200 tests on coarser grids of frequencies and wavevectors, 96% gave the same result within 3%. In the others the lowest resonance moved by up to 60%, or was found on only one grid.", "The pure crystal was relaxed in each method, at 0 K and with no thermal expansion. HSE06's was relaxed in r²SCAN with the hybrid's change in the forces and stress added, as found in a supercell of 64 atoms.", "Its harmonic force constants come from moving each atom by ±0.02 Å, in r²SCAN in a supercell of 216 atoms. HSE06's and PBEsol's are those, plus the method's own difference from r²SCAN in 64 atoms. Each supercell has one k-point, away from Γ, and a cutoff of 420 eV. The host's In has its d shell in the PAW core. The dipoles' long-range part has VASP's Born charges in PBEsol, and the electronic permittivity in r²SCAN from our DFT code. It's multiplied by 1.01 in HSE06 and 0.87 in PBEsol, as fitted to their distant force constants.", "Its third- and fourth-order constants were fitted to the forces in small, randomly shaken supercells, in r²SCAN and in PBEsol. HSE06 has no fit of its own. It takes r²SCAN's, with the third order multiplied by 1.04, the ratio of the two methods' cubic forces in one shaken supercell.", "The conductivity is the lattice's alone, with three-phonon, four-phonon and natural isotope scattering, and is a mean over directions unless one is named. Relaxation times were summed over a mesh of 29,791 wavevectors, except in the three lowest branches, which our own script summed over 6,000 distinct ones that crowd towards Γ. There the three- and four-phonon rates are interpolated, with the three-phonon ones near Γ calculated on meshes two and four times as fine. For longer waves than were calculated, both are taken to fall as the square of the frequency. What the full solution of the Boltzmann equation adds to the relaxation times' result was taken from a mesh of 9,261 wavevectors, and the tunnelling between branches was added."], "known_error": "This method missed our pass mark against measurements at 300 K. For 11 impurities that give few free carriers, r²SCAN's added thermal resistivity is typically off by a factor of 1.6, either way, where the mark was 1.5. The worst three are off by 2.5 to 3, and the conductivity itself typically by 22%. Of 21 pairs of their samples that differ clearly, 15 are in the right order. A twelfth impurity gave no result. The change in the force constants is cut off beyond the nearest atoms, in every method alike. Against r²SCAN's own forces for a frozen sound wave, on ten dopants, that put the bonds' part of the scattering off by about 10% in the middle of the acoustic band, and by a typical factor of 1.5 (2.7 at worst) at the lowest frequencies tested, either way. Against published calculations of 12 defects, r²SCAN's added resistivity is within 40% for nine. For three shallow dopants it's about two to four times smaller than theirs, which we haven't explained."}, "results": {"r²SCAN": {"mean_conductivity_at_300_K_W_per_m_K": {"pure": 63.4, "1e17 per cm³": 63.3, "1e18 per cm³": 62.2, "1e19 per cm³": 54.1, "1e20 per cm³": 31.6, "1e21 per cm³": 14.1}, "defects_per_cm3_that_lower_it_by": {"a tenth": 6.1e+18, "half": 9.8e+19}, "with_1e20_defects_per_cm3": {"fall_at_300_K_percent": 50, "added_thermal_resistivity_at_300_K_m_K_per_kW": 16, "conductivity_at_300_K_with_part_of_the_scattering_W_per_m_K": {"the change of mass alone": 34.1, "the change of the bonds alone": 31.1}, "other_conductivities_W_per_m_K": {"at 200 K": {"pure": 114, "with_defects": 45.1}, "at 400 K": {"pure": 41.8, "with_defects": 24.4}, "at 600 K": {"pure": 23.1, "with_defects": 16.4}, "with boundaries that limit free paths to 20 nm, at 300 K": {"pure": 5.05, "with_defects": 3.88}, "with boundaries that limit free paths to 100 nm, at 300 K": {"pure": 14.2, "with_defects": 8.86}, "with boundaries that limit free paths to 1000 nm, at 300 K": {"pure": 36.9, "with_defects": 18.8}}, "below_which_half_of_the_heat_is_carried_by_relaxation_times_at_300_K": {"frequency_THz": {"pure": 1.5}, "free_path_nm": {"pure": 620}}, "mean_scattering_rates_of_phonons_at_300_K_per_ns": {"0.5 THz": {"by_the_defects": 0.047, "by_their_mass_alone": 0.02, "by_their_bonds_alone": 0.034, "in_the_pure_crystal": 1.2}, "1 THz": {"by_the_defects": 0.74, "by_their_mass_alone": 0.6, "by_their_bonds_alone": 0.79, "in_the_pure_crystal": 5.0}, "1.5 THz": {"by_the_defects": 14, "by_their_mass_alone": 15, "by_their_bonds_alone": 16, "in_the_pure_crystal": 5.9}, "2 THz": {"by_the_defects": 62, "by_their_mass_alone": 21, "by_their_bonds_alone": 65, "in_the_pure_crystal": 20}}}, "lowest_resonance": {"frequency_THz": 2.9}, "the_guest's_neighbours": [{"to": "4 P", "distance_Å": 2.36, "stretching_constant_eV_per_Å2": 9.6}], "In's_neighbours_in_the_pure_crystal": [{"to": "4 P", "distance_Å": 2.58, "stretching_constant_eV_per_Å2": 5.6}], "principal_stiffnesses_against_moving_that_atom_alone_eV_per_Å2": {"W": [18.6, 19.0, 19.0], "In in the pure crystal": [9.1, 9.1, 9.1]}}, "HSE06": {"mean_conductivity_at_300_K_W_per_m_K": {"pure": 70.2, "1e17 per cm³": 70.0, "1e18 per cm³": 68.8, "1e19 per cm³": 59.7, "1e20 per cm³": 34.6, "1e21 per cm³": 15.4}, "defects_per_cm3_that_lower_it_by": {"a tenth": 6.1e+18, "half": 9.6e+19}, "with_1e20_defects_per_cm3": {"fall_at_300_K_percent": 51, "added_thermal_resistivity_at_300_K_m_K_per_kW": 15, "conductivity_at_300_K_with_part_of_the_scattering_W_per_m_K": {"the change of mass alone": 37.3, "the change of the bonds alone": 33.7}, "other_conductivities_W_per_m_K": {"at 200 K": {"pure": 124, "with_defects": 49.2}, "at 400 K": {"pure": 46.4, "with_defects": 26.8}, "at 600 K": {"pure": 26.5, "with_defects": 18.3}, "with boundaries that limit free paths to 20 nm, at 300 K": {"pure": 5.17, "with_defects": 4.03}, "with boundaries that limit free paths to 100 nm, at 300 K": {"pure": 14.8, "with_defects": 9.39}, "with boundaries that limit free paths to 1000 nm, at 300 K": {"pure": 39.8, "with_defects": 20.3}}, "below_which_half_of_the_heat_is_carried_by_relaxation_times_at_300_K": {"frequency_THz": {"pure": 1.6}, "free_path_nm": {"pure": 690}}, "mean_scattering_rates_of_phonons_at_300_K_per_ns": {"0.5 THz": {"by_the_defects": 0.031, "by_their_mass_alone": 0.018, "by_their_bonds_alone": 0.02, "in_the_pure_crystal": 1.1}, "1 THz": {"by_the_defects": 0.59, "by_their_mass_alone": 0.5, "by_their_bonds_alone": 0.65, "in_the_pure_crystal": 4.9}, "1.5 THz": {"by_the_defects": 13, "by_their_mass_alone": 10, "by_their_bonds_alone": 14, "in_the_pure_crystal": 4.6}, "2 THz": {"by_the_defects": 50, "by_their_mass_alone": 25, "by_their_bonds_alone": 54, "in_the_pure_crystal": 17}}}, "lowest_resonance": {"frequency_THz": 3.0}, "the_guest's_neighbours": [{"to": "4 P", "distance_Å": 2.37, "stretching_constant_eV_per_Å2": 9.5}], "In's_neighbours_in_the_pure_crystal": [{"to": "4 P", "distance_Å": 2.56, "stretching_constant_eV_per_Å2": 5.8}], "principal_stiffnesses_against_moving_that_atom_alone_eV_per_Å2": {"W": [18.6, 19.3, 19.3], "In in the pure crystal": [9.4, 9.4, 9.4]}}, "PBEsol": {"no_result": "Relaxed in PBEsol, in the small supercell, its highest filled level lies only 0.02 eV below the lowest empty one of that spin. Its vibrations would then mix those levels, which force constants don't describe."}}, "agreement": "At 300 K, 1e20 of these defects per cm³ lower the mean conductivity by 50% in r²SCAN and 51% in HSE06. So the methods agree closely on the added resistivity, whose largest value is 1.09 times the smallest. Beside that of the In that it replaces, the guest's mean stiffness is 107% higher in r²SCAN and 104% higher in HSE06. In r²SCAN and HSE06 the changes of mass and of the bonds scatter about equally. The lowest resonance is at 2.9 THz in r²SCAN and 3.0 THz in HSE06.", "structure": {"host": {"cell_in_Å": {"r²SCAN": {"a": 5.947}, "HSE06": {"a": 5.922}, "PBEsol": {"a": 5.932}}, "sites_in_r²SCAN": [["In", "4a", 0.0, 0.0, 0.0], ["P", "4c", 0.25, 0.25, 0.25]], "starting_structure": "a measured one from the Crystallography Open Database"}, "the_guest's_place_in_r²SCAN_as_fractions_of_the_cell": [0.0, 0.0, 0.0], "nearby_atoms_in_r²SCAN_in_Å_from_the_guest_with_x_along_a_and_y_in_the_plane_of_a_and_b": [["W", 0.0, 0.0, 0.0], ["P", 1.36, 1.37, 1.37], ["P", -1.36, -1.37, 1.37], ["P", -1.36, 1.36, -1.36], ["P", 1.36, -1.37, -1.37], ["In", 2.94, 2.94, 0.0], ["In", -2.94, -2.94, 0.0], ["In", -2.94, 0.0, -2.94], ["In", 0.01, 2.94, -2.94], ["In", 2.94, 0.0, 2.94], ["In", 2.94, -2.94, 0.0], ["In", 2.94, 0.0, -2.94], ["In", -2.94, 2.94, 0.0], ["In", -2.94, 0.0, 2.94], ["In", 0.01, -2.95, 2.95], ["In", -0.02, -2.95, -2.95], ["In", -0.02, 2.95, 2.95]]}, "notes": {"on all the methods": ["These values are for this defect alone, spread at random, with no clusters or precipitates. The higher concentrations may be far more than the crystal can dissolve.", "Scattering by the defect's spin, or by its hopping between equivalent distortions, is left out.", "Spin–orbit coupling is left out.", "In r²SCAN, the added resistivity at 1e20 per cm³ changes by 1.6% without the finest mesh of wavevectors, by relaxation times, and by 13% if the second neighbours' own force constants come from the strain alone.", "In the small supercell, one k-point leaves a force of up to 0.17 eV/Å in r²SCAN on the structure that was relaxed with several. So the defect feels its periodic images strongly there, and the other methods' differences from r²SCAN are less sure.", "The pure crystal's own force constants and scattering rates were calculated once beforehand, in 161 core-hours, which the runs below leave out."], "on r²SCAN": ["Its highest filled level lies only 0.29 eV below the lowest empty one of that spin. The force constants are sensitive to that gap, and phonons may also scatter by exciting the electrons, which is left out."]}, "run_times": ["r²SCAN relaxation in VASP, 2 runs (64 to 216 atoms): 1,188 to 2,869 s each on 32 vCPUs (AMD EPYC).", "r²SCAN relaxation in VASP (64 atoms): 126 s on 16 vCPUs (AMD EPYC).", "r²SCAN force constants in VASP, 5 runs (64 atoms): 1,666 to 6,788 s each on 16 vCPUs (Intel Xeon).", "the change in the force constants, and the supercell's stability, 5 runs: 1 to 2 s each on 4 vCPUs (Intel Xeon).", "r²SCAN force constants in VASP, 2 runs (216 atoms): 6,111 to 9,153 s each on 32 vCPUs (AMD EPYC).", "the T-matrix, and the Boltzmann equation in phono3py, 2 runs: 440 to 589 s each on 16 vCPUs (AMD EPYC).", "the scattering's phase shifts, for any resonances, 2 runs: 60 to 61 s each on 16 vCPUs (AMD EPYC).", "HSE06 relaxation in VASP (64 atoms): 785 s on 32 vCPUs (Intel Xeon).", "HSE06 single point, with the orbitals' phases, in VASP (64 atoms): 665 s on 32 vCPUs (AMD EPYC).", "HSE06 force constants in VASP, 3 runs (64 atoms): 2,676 to 4,355 s each on 32 vCPUs (AMD EPYC, Intel Xeon).", "PBEsol relaxation in VASP, 3 runs (64 atoms): 237 to 1,160 s each on 16 vCPUs (Intel Xeon)."]}